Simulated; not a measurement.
{"material": "amorphous SiO₂/largely crystalline HfO₂ with an oxide layer of 75% Al and 25% Lu", "family": "dipole layers between amorphous silica and largely crystalline hafnia", "design": {"dopant": "Al", "codopant": "Lu", "share": 25}, "added_cations_1e14_per_cm2": {"Al": 5.44, "Lu": 1.81}, "method": "Learned potentials made this structure. NEP89 quenched the two films, and PET-MAD relaxed them, and then, with every mass set to 25 u, melted the middle of the stack at 5000 K, held it at 3200 K for 4.5 ps, cooled it to 1400 K in 9 ps and then to 100 K, and relaxed it. r²SCAN at 500 eV (PAW, Γ point, dipole correction) then relaxed it for up to 12 steps, towards 0.12 eV/Å. Atoms tagged 0 stayed where the potentials put them, and those tagged 2 moved as one body. The undoped stacks' and crystalline oxides' values were calculated beforehand in the DFT code, with the same PAW files. A threshold shift is the vacuum step of a blank, which is the same stack with a layer of HfO₂, less this stack's.", "check_against_measurements": "This method missed its check: for six elements, differences between mean shifts were 0.32 V off, where 0.25 was allowed and predicting no change gives 0.44. That supports a large change's direction, and not its size. The other quantities are unchecked. Measured with Al alone, in other stacks: +40 mV for each 10¹⁴/cm² (Suarez-Segovia et al., IEEE Electron Device Letters), and +0.12 V for 0.56 nm of its oxide (Zheng et al., IEEE Transactions on Electron Devices, 2022). No measured shift was compared for Lu.", "limits": "There is no silicon channel, gate metal or fixed charge, and the layer was put at the interface by hand. The potentials have no explicit long-range electrostatics. PET-MAD's energies favour large dipoles more than r²SCAN's do, so it probably exaggerates differences between layers. The slab's free faces can set its gap. The melt's height is fixed by an assumed volume for each oxide, which the added thickness mostly repeats.", "note": "This is one small glass. Its step scatters from glass to glass by 0.6 to 1.2 V, depending on the layer, so only the mean of many is a prediction. A state's shares are as the DFT code divides it among the atoms, and another division would give other shares.", "zero_of_the_shifts": "The blank only adds HfO₂ to HfO₂, which should shift nothing, yet its vacuum step lies 0.26 ± 0.05 V from that of the stack with no layer, for an unknown cause. So the zero of these shifts is unsure by about that much, and those from the blank were mostly more negative than the measured ones. This layer's mean shift is negative from the blank and positive from the stack with no layer, so the calculation doesn't show which way it moves a threshold.", "threshold_shift_of_all_cells_V": {"mean": -0.041, "standard_error": 0.077, "cells": 127, "mean_from_the_stack_with_no_layer": 0.223}, "r2SCAN": {"vacuum_step_hafnia_less_silica_eV": -1.153, "slab_gap_eV": 4.396, "highest_filled_state_shares": {"O": 0.95, "Si": 0.0, "Hf": 0.05, "Al": 0.0, "Lu": 0.0}, "lowest_empty_state_shares": {"O": 0.53, "Si": 0.04, "Hf": 0.32, "Al": 0.04, "Lu": 0.06}, "threshold_shift_V": 0.177, "largest_force_left_eV_per_angstrom": 0.105, "dopants": {"Al": {"effective_coordination_number": 4.18, "oxygen_bond_angstrom": 1.789, "share_of_its_oxygens_on_Si": 0.19, "share_of_its_oxygens_on_Hf": 0.71}, "Lu": {"effective_coordination_number": 4.67, "oxygen_bond_angstrom": 2.217, "share_of_its_oxygens_on_Si": 0.3, "share_of_its_oxygens_on_Hf": 0.7}}, "Si_O_Si_bridges": 43, "oxygens_on_one_Si": 10, "O_O_bonds": 0}, "structure_from_the_learned_potentials": {"cell_angstrom": [10.5, 10.5, 29.0], "elements": "O O O O O O Si O Si Si Si O O O O O Si Si Si O O O O O O Si Si Si O O O Si O O O O Si O O O O Si O O O O Si Si O O Si Si O O Si O O O O O Si Si Si Si O O O Si O O O Si O O Hf O O Hf O Hf O O O Hf O Hf O O O O Hf O Hf Hf Hf Hf O O O O O O Hf O O O Hf O Hf O O O O Hf O O Hf Hf O O O Hf O O Hf O Hf O O O Hf Hf O O O Hf Hf O O O O Hf O O O Al O Al O O Al Lu Lu Al O O O Al O Al O O O O", "tags": "10111001101101000101001001100010000101111001000010001111001111100101010121112212222122111221211121121122211112112222121221122112211122122111222111111111111111111111", "positions_angstrom": [[8.116, 2.678, 9.974], [5.072, 6.774, 6.626], [5.2, 6.629, 10.226], [7.676, 4.849, 11.513], [1.761, 5.233, 11.989], [7.881, 7.636, 6.289], [1.552, 8.604, 6.631], [5.657, 9.02, 10.695], [4.909, 5.181, 9.561], [4.148, 9.952, 6.464], [10.037, 2.163, 15.152], [4.046, 4.373, 10.664], [2.979, 3.093, 6.533], [1.732, 6.231, 14.368], [3.766, 5.393, 8.356], [9.77, 1.144, 8.721], [4.413, 2.364, 6.765], [5.788, 0.121, 10.833], [8.202, 1.289, 9.124], [6.44, 4.592, 9.245], [1.189, 4.68, 8.115], [5.832, 3.13, 6.457], [2.581, 8.83, 14.885], [2.469, 7.542, 7.496], [9.342, 5.638, 5.568], [0.744, 6.472, 11.732], [3.302, 9.515, 13.626], [9.357, 4.074, 6.014], [6.7, 7.83, 8.48], [0.802, 9.751, 7.495], [0.866, 6.592, 10.108], [0.252, 5.694, 8.976], [4.373, 0.968, 5.916], [9.897, 6.681, 7.976], [2.63, 5.498, 6.033], [7.751, 7.391, 10.772], [3.447, 0.871, 8.918], [10.024, 9.577, 12.417], [0.826, 9.923, 10.166], [7.959, 9.926, 14.552], [1.421, 7.902, 12.077], [7.42, 2.819, 6.737], [1.883, 1.278, 8.735], [4.597, 8.566, 13.172], [0.444, 3.66, 5.927], [4.423, 2.023, 8.353], [1.805, 4.212, 6.658], [0.62, 0.262, 8.734], [6.077, 0.553, 12.367], [3.784, 10.035, 8.056], [9.432, 7.019, 6.436], [6.34, 7.835, 6.903], [2.224, 10.174, 12.539], [9.456, 4.888, 9.669], [6.344, 7.748, 10.038], [8.643, 10.013, 17.883], [8.34, 2.939, 5.328], [7.462, 1.465, 7.67], [3.2, 3.293, 12.827], [4.281, 0.647, 10.349], [3.321, 4.708, 12.087], [8.019, 6.36, 11.994], [5.178, 6.993, 13.477], [3.541, 6.37, 7.081], [8.438, 3.956, 7.413], [7.19, 0.33, 9.943], [2.795, 9.296, 5.759], [7.953, 4.28, 9.981], [5.598, 9.187, 6.339], [0.003, 0.957, 14.154], [0.24, 7.899, 5.892], [0.948, 9.425, 11.722], [7.782, 3.112, 21.653], [10.078, 8.631, 15.336], [10.228, 5.107, 18.177], [8.072, 4.596, 17.318], [7.782, 10.114, 21.654], [3.944, 1.359, 22.15], [8.77, 1.298, 19.954], [1.278, 6.608, 23.246], [7.826, 1.361, 23.611], [10.31, 6.61, 21.852], [10.309, 3.11, 21.854], [2.792, 6.403, 19.191], [2.573, 4.858, 23.622], [1.279, 3.108, 23.246], [0.807, 6.746, 19.156], [3.738, 10.129, 17.7], [1.436, 1.485, 19.224], [7.826, 4.86, 23.609], [6.533, 3.107, 23.24], [3.416, 8.262, 19.861], [9.196, 4.859, 22.138], [10.191, 1.055, 18.388], [2.788, 3.046, 19.506], [7.529, 9.994, 19.633], [0.132, 1.358, 23.666], [6.544, 7.141, 17.335], [2.849, 3.793, 15.56], [5.386, 1.357, 23.672], [9.758, 3.109, 18.52], [4.27, 5.844, 12.812], [1.279, 10.107, 23.246], [0.132, 4.86, 23.668], [2.532, 6.612, 21.664], [6.035, 1.673, 15.64], [7.928, 3.347, 19.35], [6.483, 8.303, 19.721], [5.193, 1.066, 17.499], [10.308, 10.108, 21.855], [9.122, 7.162, 17.928], [3.756, 1.296, 20.065], [5.057, 10.108, 21.859], [6.532, 6.607, 23.239], [2.573, 1.362, 23.623], [5.385, 8.357, 23.671], [4.63, 7.9, 16.759], [9.196, 1.359, 22.138], [2.634, 7.487, 17.251], [2.531, 3.113, 21.663], [7.783, 6.612, 21.653], [7.632, 6.767, 19.536], [3.706, 4.813, 20.074], [2.574, 8.361, 23.62], [3.945, 8.358, 22.149], [9.068, 8.401, 20.1], [1.28, 7.542, 15.689], [5.386, 4.858, 23.671], [7.825, 8.36, 23.608], [5.827, 4.247, 16.175], [2.677, 10.15, 19.405], [6.096, 0.195, 14.341], [0.131, 8.357, 23.668], [5.057, 3.108, 21.859], [9.048, 5.083, 19.972], [6.533, 10.107, 23.24], [9.196, 8.358, 22.138], [4.365, 5.742, 17.602], [5.959, 0.415, 19.117], [0.762, 9.612, 18.688], [5.057, 6.607, 21.857], [3.944, 4.858, 22.15], [2.531, 10.114, 21.664], [0.441, 5.638, 16.386], [9.666, 6.406, 12.309], [9.667, 9.889, 14.072], [6.816, 6.807, 13.117], [6.332, 5.366, 17.478], [1.659, 4.461, 18.561], [0.102, 1.574, 16.556], [10.301, 8.156, 18.89], [2.395, 2.046, 14.118], [8.046, 8.604, 16.404], [4.121, 4.175, 16.68], [3.943, 0.408, 14.234], [0.543, 3.329, 14.569], [4.033, 2.768, 17.813], [7.239, 3.118, 16.292], [6.547, 5.055, 19.259], [1.39, 4.736, 15.18], [5.835, 9.504, 16.133], [6.952, 2.359, 17.897], [4.969, 6.968, 15.087], [8.521, 2.629, 15.214]]}, "structure_after_r2SCAN": {"cell_angstrom": [10.5, 10.5, 29.0], "elements": "O O O O O O Si O Si Si Si O O O O O Si Si Si O O O O O O Si Si Si O O O Si O O O O Si O O O O Si O O O O Si Si O O Si Si O O Si O O O O O Si Si Si Si O O O Si O O O Si O O Hf O O Hf O Hf O O O Hf O Hf O O O O Hf O Hf Hf Hf Hf O O O O O O Hf O O O Hf O Hf O O O O Hf O O Hf Hf O O O Hf O O Hf O Hf O O O Hf Hf O O O Hf Hf O O O O Hf O O O Al O Al O O Al Lu Lu Al O O O Al O Al O O O O", "tags": "10111001101101000101001001100010000101111001000010001111001111100101010121112212222122111221211121121122211112112222121221122112211122122111222111111111111111111111", "positions_angstrom": [[8.116, 2.678, 9.97], [5.072, 6.774, 6.626], [5.209, 6.627, 10.219], [7.684, 4.849, 11.504], [1.791, 5.212, 11.946], [7.881, 7.636, 6.289], [1.552, 8.604, 6.631], [5.666, 9.02, 10.687], [4.922, 5.183, 9.553], [4.148, 9.952, 6.464], [10.08, 2.145, 15.093], [4.073, 4.368, 10.654], [2.979, 3.093, 6.533], [1.748, 6.224, 14.291], [3.766, 5.393, 8.356], [9.77, 1.144, 8.721], [4.413, 2.364, 6.765], [5.792, 0.119, 10.816], [8.202, 1.289, 9.124], [6.453, 4.597, 9.23], [1.189, 4.68, 8.115], [5.832, 3.13, 6.457], [2.578, 8.826, 14.822], [2.469, 7.542, 7.496], [9.342, 5.638, 5.568], [0.772, 6.461, 11.726], [3.318, 9.509, 13.581], [9.357, 4.074, 6.014], [6.7, 7.83, 8.48], [0.802, 9.751, 7.495], [0.867, 6.592, 10.102], [0.252, 5.694, 8.976], [4.373, 0.968, 5.916], [9.897, 6.681, 7.976], [2.63, 5.498, 6.033], [7.761, 7.381, 10.758], [3.447, 0.871, 8.918], [10.04, 9.539, 12.368], [0.845, 9.909, 10.14], [7.967, 9.894, 14.487], [1.459, 7.889, 12.051], [7.42, 2.819, 6.737], [1.883, 1.278, 8.735], [4.607, 8.561, 13.125], [0.444, 3.66, 5.927], [4.423, 2.023, 8.353], [1.805, 4.212, 6.658], [0.62, 0.262, 8.734], [6.088, 0.568, 12.338], [3.784, 10.035, 8.056], [9.432, 7.019, 6.436], [6.34, 7.835, 6.903], [2.246, 10.167, 12.492], [9.46, 4.882, 9.659], [6.351, 7.747, 10.037], [8.695, 9.999, 17.803], [8.34, 2.939, 5.328], [7.462, 1.465, 7.67], [3.254, 3.289, 12.816], [4.28, 0.639, 10.341], [3.353, 4.704, 12.075], [8.036, 6.359, 11.985], [5.194, 7.002, 13.46], [3.541, 6.37, 7.081], [8.438, 3.956, 7.413], [7.192, 0.32, 9.926], [2.795, 9.296, 5.759], [7.959, 4.282, 9.976], [5.598, 9.187, 6.339], [-0.011, 0.931, 14.093], [0.24, 7.899, 5.892], [0.972, 9.406, 11.691], [7.829, 3.081, 21.573], [10.095, 8.61, 15.262], [10.268, 5.081, 18.098], [8.101, 4.594, 17.252], [7.828, 10.082, 21.574], [3.99, 1.328, 22.071], [8.824, 1.27, 19.876], [1.325, 6.576, 23.166], [7.872, 1.33, 23.531], [10.357, 6.578, 21.772], [10.356, 3.078, 21.774], [2.82, 6.37, 19.124], [2.62, 4.827, 23.542], [1.325, 3.076, 23.166], [0.84, 6.718, 19.087], [3.767, 10.089, 17.628], [1.474, 1.454, 19.169], [7.872, 4.829, 23.529], [6.58, 3.076, 23.16], [3.464, 8.231, 19.771], [9.242, 4.828, 22.058], [10.243, 1.036, 18.302], [2.834, 3.015, 19.42], [7.591, 9.973, 19.555], [0.179, 1.327, 23.586], [6.574, 7.138, 17.272], [2.872, 3.801, 15.515], [5.433, 1.326, 23.592], [9.785, 3.079, 18.424], [4.297, 5.836, 12.807], [1.326, 10.076, 23.166], [0.178, 4.828, 23.588], [2.579, 6.58, 21.584], [6.069, 1.69, 15.559], [7.962, 3.326, 19.274], [6.55, 8.284, 19.665], [5.24, 1.02, 17.416], [10.355, 10.077, 21.775], [9.171, 7.15, 17.844], [3.808, 1.267, 19.974], [5.103, 10.077, 21.779], [6.579, 6.576, 23.16], [2.62, 1.33, 23.543], [5.432, 8.326, 23.591], [4.648, 7.922, 16.75], [9.242, 1.327, 22.059], [2.656, 7.455, 17.172], [2.577, 3.082, 21.583], [7.83, 6.581, 21.573], [7.68, 6.74, 19.464], [3.742, 4.775, 19.995], [2.62, 8.329, 23.54], [3.992, 8.327, 22.069], [9.126, 8.37, 20.019], [1.3, 7.525, 15.624], [5.432, 4.827, 23.591], [7.872, 8.328, 23.528], [5.852, 4.25, 16.112], [2.709, 10.128, 19.337], [6.116, 0.193, 14.301], [0.178, 8.326, 23.588], [5.103, 3.077, 21.779], [9.092, 5.058, 19.887], [6.579, 10.076, 23.161], [9.243, 8.327, 22.058], [4.403, 5.735, 17.55], [6.017, 0.37, 19.026], [0.804, 9.582, 18.601], [5.104, 6.576, 21.777], [3.99, 4.826, 22.07], [2.577, 10.083, 21.584], [0.464, 5.618, 16.305], [9.688, 6.394, 12.298], [9.671, 9.862, 14.015], [6.831, 6.812, 13.1], [6.362, 5.364, 17.41], [1.699, 4.429, 18.48], [0.217, 1.563, 16.478], [10.35, 8.13, 18.808], [2.423, 2.038, 14.099], [8.081, 8.582, 16.343], [4.151, 4.17, 16.629], [3.966, 0.392, 14.2], [0.57, 3.318, 14.496], [4.064, 2.731, 17.718], [7.26, 3.116, 16.23], [6.59, 5.032, 19.189], [1.417, 4.728, 15.107], [5.856, 9.542, 16.104], [6.968, 2.353, 17.831], [4.993, 7.012, 15.065], [8.566, 2.605, 15.196]]}, "run_times": ["melt and quench of 2 cells with the learned potential PET-MAD, 64 runs (164 atoms): 2,126 to 6,002 s each on 4 vCPUs (AMD EPYC, Intel Xeon).", "r²SCAN relaxation, 128 runs (164 atoms): 113 to 1,000 s each on 16 vCPUs (AMD EPYC, Intel Xeon).", "HSE06 single point, 4 runs (164 atoms): 379 to 558 s each on 16 vCPUs (AMD EPYC)."]}